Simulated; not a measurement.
{"formula": "SmEuCuS3", "space_group": "Pnma", "property": "magnetic ground state among collinear orders", "method": {"name": "r²SCAN", "program": "our DFT code", "known_error": "On compounds whose moments are Eu's in our tests, it told rightly whether a magnet has a net moment or is an antiferromagnet in 40 of 65, gave a net moment to 25 of the 51 antiferromagnets, and gave moments to all 6 that have no magnetic order. Its competing phases and elements may have used any of our builds. Put on one zero, their energies agreed within 0.13 meV per atom in nine of ten, but about one magnetic run in fifty ended in another state."}, "notes": ["The moments are spins alone, and a site's is that within a sphere whose radius is about 0.4 of its atom's shortest bond.", "Sm is calculated as trivalent, with its 4f electrons held in the core, so their moment and levels are left out. Its PAW file is pslibrary's, regenerated with an added f projector that was set by agreement with VASP.", "r²SCAN can make the volume of a compound of divalent Eu 5% too small. Sm's empty 4f level may really lie below the conduction band, and narrow the gap.", "r²SCAN puts europium's filled 4f states too high, so the real gap may be much wider than r²SCAN's."], "caution": "Some of these results are doubtful; see the notes after them.", "structure": {"cell": {"a": 10.481, "b": 3.941, "c": 12.754}, "sites": [["Sm", "4c", 0.0206, 0.25, 0.2344], ["Eu", "4c", 0.2889, 0.25, 0.9985], ["Cu", "4c", 0.2295, 0.25, 0.725], ["S", "4c", 0.0491, 0.25, 0.6182], ["S", "4c", 0.263, 0.25, 0.3291], ["S", "4c", 0.3914, 0.25, 0.601]], "relaxed_in": "r²SCAN", "starting_structure": "a calculated one from the Materials Project"}, "values": {"magnetic_order_without_the_4f_moments_of_Sm": "antiferromagnetic", "kind_of_order_is_decided_in_this_method": false, "net_moment_without_the_4f_moments_of_Sm_μB_per_formula_unit": 0.0, "site_moments_without_the_4f_moments_of_Sm_μB": {"Eu": [6.82, -6.82]}, "list_of_orders": [{"order": "the ground state's order (spins opposed in none of the Eu–Eu pairs at 3.94 Å, all at 4.84 Å, all at 6.37 Å and none at 6.72 Å)", "energy_meV_per_magnetic_atom": -0.9}, {"order": "spins opposed in none of the Eu–Eu pairs at 3.94 Å, none at 4.84 Å, none at 6.37 Å and all at 6.72 Å", "energy_meV_per_magnetic_atom": -0.5}, {"order": "spins opposed in none of the Eu–Eu pairs at 3.94 Å, none at 4.84 Å, none at 6.37 Å and half at 6.72 Å", "energy_meV_per_magnetic_atom": -0.4}, {"order": "spins opposed in none of the Eu–Eu pairs at 3.94 Å, none at 4.84 Å, all at 6.37 Å and half at 6.72 Å", "energy_meV_per_magnetic_atom": -0.4}, {"order": "parallel spins", "energy_meV_per_magnetic_atom": 0}, {"order": "spins opposed in all of the Eu–Eu pairs at 3.94 Å, half at 4.84 Å, half at 6.37 Å and half at 6.72 Å", "energy_meV_per_magnetic_atom": 5.4}]}, "ground_state": {"method": "r²SCAN", "program": "our DFT code", "energy_above_hull_meV_per_atom": 0}, "notes_on_the_results": {"notes": ["By their coarse meshes of k-points, the list's energies can be several meV off.", "Learned potentials relaxed some other structures of this formula and put them higher, and DFT didn't calculate them, so one may still be lower.", "The magnetic order is undecided, since the lowest states are too close to rank with confidence. One of them has a net moment of 3.5 μB per formula unit, and the values are for another. Spins are parallel out to 3.94 Å, and opposed in all of the Eu–Eu pairs at 4.84 Å and in all at 6.37 Å. The spins form alternating (102) layers, 2.8 Å apart.", "This is the lowest state found from ten collinear starts. The list's distances and energies, per Eu, are from rougher runs with fewer k-points, on the structure relaxed from parallel spins. With the full k-points, and relaxed only where that promised a gain, this state lies 0.8 meV per Eu below parallel spins. Relaxing this order promised next to no gain, so its structure is the one to which the parallel start relaxed. The list leaves out further states, from −0.3 up."]}}